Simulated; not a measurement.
{"formula": "Co3CuN", "space_group": "Pm-3m", "property": "phonon spectrum", "method": {"name": "harmonic phonons by finite displacements in r²SCAN", "program": "The DFT code for the forces and phonopy 4.13 for the interpolation, with our own scripts for the force constants and sums", "known_error": "In our tests on crystals that r²SCAN makes magnetic metals, the highest optical frequency at Γ, without any longitudinal shift, was typically 4% from the measured one and at worst 19% (12 crystals), but it gave a stable ferromagnet (hcp Co) a large imaginary mode in two programs."}, "notes": ["The force constants are from frozen waves at 5 distinct wavevectors, on a superlattice that is at least 10 Å across.", "The electrons are smeared by 0.15 eV, which weakens any anomaly that comes from the Fermi surface.", "The sums over the modes are given whether or not the crystal survives to each temperature, and leave out anharmonicity, thermal expansion, the electrons' part and the spins' part.", "The k-points can move a metal's low modes far: in our tests a denser mesh raised one by half in one metal, and made a large imaginary one real in another.", "An instability that the Fermi surface causes between the calculated wavevectors could be missed, as could a weak one to a uniform strain.", "The Debye temperature is that of a Debye spectrum with the same mean frequency, and can lie far from the usual one, which rests on the sound waves.", "The dispersion's lines are in the reciprocal axes of the conventional cell, and run from Γ up to the wave that doubles the primitive cell. A point with * is interpolated, which is least sure for the lowest branches, and can make a real mode imaginary.", "The remaining notes are on the crystal's structure and ground state.", "r²SCAN can give a metal moments that are too large, or that the real one lacks, and can choose the wrong order.", "r²SCAN puts the magnetic metals Cr, Fe and Co too low in energy beside many of their compounds, so this crystal's energy above the hull may be too high."], "structure": {"cell": {"a": 3.722}, "sites": [["Co", "3c", 0, 0.5, 0.5], ["Cu", "1a", 0, 0, 0], ["N", "1b", 0.5, 0.5, 0.5]], "relaxed_in": "r²SCAN", "starting_structure": "a calculated one from the Materials Cloud three-dimensional crystals database, as copied in the data set Massive Atomic Diversity"}, "values": {"has_imaginary_modes": false, "highest_frequency_cm-1": 697, "optical_frequencies_at_gamma_cm-1": [164, 164, 164, 166, 166, 166, 200, 200, 200, 672, 672, 672], "frequencies_at_zone_boundary_cm-1": {"X": [116, 116, 134, 134, 153, 163, 175, 175, 182, 198, 198, 334, 666, 666, 697], "M": [125, 136, 136, 153, 161, 172, 172, 196, 196, 219, 295, 370, 661, 686, 686], "R": [137, 137, 137, 137, 137, 137, 236, 236, 236, 297, 297, 407, 681, 681, 681]}, "dispersion_cm-1": {"(ζ, 0, 0)": {"ζ = 0": [0, 0, 0, 164, 164, 164, 166, 166, 166, 200, 200, 200, 672, 672, 672], "ζ = 1/8*": [35, 35, 73, 164, 164, 165, 167, 167, 178, 200, 200, 212, 672, 672, 677], "ζ = 1/4*": [68, 68, 119, 159, 159, 164, 170, 170, 184, 200, 200, 264, 670, 670, 687], "ζ = 3/8*": [98, 98, 144, 147, 147, 163, 174, 174, 183, 199, 199, 314, 667, 667, 694], "ζ = 1/2": [116, 116, 134, 134, 153, 163, 175, 175, 182, 198, 198, 334, 666, 666, 697]}, "(ζ, ζ, 0)": {"ζ = 0": [0, 0, 0, 164, 164, 164, 166, 166, 166, 200, 200, 200, 672, 672, 672], "ζ = 1/8*": [49, 64, 93, 164, 164, 166, 168, 176, 180, 199, 206, 219, 672, 674, 679], "ζ = 1/4*": [95, 102, 145, 158, 162, 163, 170, 187, 196, 197, 241, 286, 669, 679, 688], "ζ = 3/8*": [119, 133, 140, 148, 159, 172, 184, 186, 193, 213, 280, 346, 663, 684, 689], "ζ = 1/2": [125, 136, 136, 153, 161, 172, 172, 196, 196, 219, 295, 370, 661, 686, 686]}, "(ζ, ζ, ζ)": {"ζ = 0": [0, 0, 0, 164, 164, 164, 166, 166, 166, 200, 200, 200, 672, 672, 672], "ζ = 1/8*": [71, 71, 109, 164, 164, 168, 177, 179, 179, 207, 207, 225, 674, 674, 681], "ζ = 1/4": [114, 114, 154, 156, 156, 164, 191, 203, 203, 242, 242, 308, 677, 677, 691], "ζ = 3/8*": [132, 132, 143, 143, 144, 148, 224, 226, 226, 282, 282, 379, 679, 679, 687], "ζ = 1/2": [137, 137, 137, 137, 137, 137, 236, 236, 236, 297, 297, 407, 681, 681, 681]}}, "density_of_states": {"bin_width_cm-1": 40, "percent_of_modes": [0, 1, 5, 25, 24, 14, 4, 3, 3, 1, 0, 0, 0, 0, 0, 0, 11, 9]}, "mean_frequency_cm-1": 284, "mean_frequency_by_element_cm-1": {"Co": 211, "Cu": 151, "N": 633}, "debye_temperature_of_the_mean_frequency_K": 544, "widest_gap_cm-1": 254, "branch_groups": [{"branches": 12, "range_cm-1": [0, 407], "kinetic_energy_percent": {"Co": 73, "Cu": 25}}, {"branches": 3, "range_cm-1": [661, 697], "kinetic_energy_percent": {"N": 90}}], "zero_point_energy_meV_per_atom": 52.8, "vibrational_free_energy_meV_per_atom": {"50 K": 53, "100 K": 51, "200 K": 38, "298 K": 17, "600 K": -88, "1000 K": -283}, "vibrational_entropy_J_per_K_mol_atoms": {"50 K": 1.3, "100 K": 6.6, "200 K": 17.1, "298 K": 24.8, "600 K": 40.5, "1000 K": 52.8}, "isochoric_heat_capacity_J_per_K_mol_atoms": {"50 K": 3.9, "100 K": 11.7, "200 K": 18.0, "298 K": 20.8, "600 K": 23.6, "1000 K": 24.4}, "isochoric_specific_heat_at_298_K_J_per_g_K": 0.408, "mean_on_site_force_constant_N_per_m": {"Co": 194, "Cu": 89, "N": 348}, "rms_displacement_along_one_axis_at_298_K_Å": {"Co": 0.068, "Cu": 0.078, "N": 0.061}, "rms_displacement_along_one_axis_at_0_K_Å": {"Co": 0.04, "Cu": 0.043, "N": 0.047}}, "ground_state": {"method": "r²SCAN", "program": "dft", "energy_above_hull_meV_per_atom": 51, "magnetic_order": "ferromagnetic"}, "notes_on_the_results": {"notes": ["The zone's boundary is listed only where a wave doubles the cell. The softest mode there has 92% of its kinetic energy on Co, and moves the atoms mostly across the wavevector. Co moves furthest.", "The forces are those of its calculated ferromagnetic order at 0 K."]}, "run_times": {"this_property": ["r²SCAN single point (5 atoms, 2,000 k-points, spin-polarised): 14 s on 4 vCPUs (AMD EPYC).", "r²SCAN single point, 11 runs (spin-polarised): from 32 s (5 atoms, 2,000 k-points) to 3.3 min (20 atoms, 500 k-points) on 16 vCPUs (AMD EPYC), summing to 16 min.", "phonopy, phonon spectrum and thermal properties from given force constants (5 atoms): 2 s on 4 vCPUs (Intel Xeon).", "phonopy, phonon density of states from given force constants (5 atoms): 1 s on 4 vCPUs (Intel Xeon).", "phonopy, phonon dispersion from given force constants (5 atoms): 1 s on 4 vCPUs (Intel Xeon).", "Together these used 4.2 vCPU-hours."]}}